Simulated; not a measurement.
{"formula": "SrIrO4", "space_group": "C2/c", "property": "vacancy", "of": {"defect": "O vacancy", "site": ["O", "8f", 0.2239, 0.3346, 0.1533], "charge": 0}, "method": {"name": "r²SCAN supercell, relaxed in a fixed cell", "program": "dft", "known_error": "In 25 pure metals the vacancy's energy was 0.3 eV from the measured one on average and up to 1.1 eV off, and O's in twelve oxides 0.8 eV and up to 1.9; no alloy or metallic compound was checked, and of magnetic compounds only two oxides, whose O vacancies were 0.3 and 0.9 eV too high."}, "notes": ["It is in an antiferromagnetic supercell of 72 atoms that repeats every 10.5 Å.", "Only the neutral defect was calculated, though in a crystal with a gap a charged one may cost less.", "An element's sites are numbered in the order in which the structure lists them.", "The values leave out spin–orbit coupling.", "The remaining notes are on the crystal's structure and ground state.", "The magnetic orders were compared without spin–orbit coupling, which is strong on Ir, and can change which is lowest.", "r²SCAN can choose the wrong magnetic order, or give one to a crystal that really has none."], "caution": "Some of these results are doubtful; see the notes after them.", "structure": {"cell": {"a": 5.438, "b": 13.1, "c": 5.071, "beta": 91.57}, "sites": [["Sr", "4e", 0, 0.1659, 0.25], ["Ir", "4e", 0, 0.4326, 0.25], ["O", "8f", 0.1864, 0.4551, 0.5762], ["O", "8f", 0.2239, 0.3346, 0.1533]], "relaxed_in": "r²SCAN", "starting_structure": "a calculated one from the Alexandria database"}, "values": {"formation_energy_with_its_atom_put_in_its_element_eV": 1.78, "the_same_with_no_atom_moved_eV": 3.07, "element_as": "O₂ molecules", "change_of_net_moment_muB": 2.0}, "ground_state": {"method": "r²SCAN", "program": "dft", "energy_above_hull_meV_per_atom": 22, "magnetic_order": "antiferromagnetic"}, "notes_on_the_results": {"notes": ["Of the sites that DFT relaxed, the cheapest is O2.", "Relaxing moves the nearest atom, Ir, by 0.20 Å outwards. The distances that shorten by 0.4 Å or more, to under 3.6 Å, are 2 O–Sr from 3.34 to 2.66 Å, 2 O–Sr from 3.34 to 2.83 Å, 4 O–Sr from 3.66 to 3.20 Å and 1 O–O from 4.37 to 3.14 Å. One further O atom moves by 1.3 Å.", "The crystal's gap in r²SCAN is 0.75 eV, and the vacancy leaves 3.0 electrons in it, about 0.3 eV above the valence band. Further filled levels lie up to about 0.2 eV above the valence band.", "A learned potential (PET-OMat) gave DFT its first guesses, and found no other low minimum by pushing the atoms around this vacancy. From the undistorted crystal, DFT reached the same energy. Also relaxed: O1 from a pushed guess, 0.75 eV higher (its largest move is O's 0.86 Å, its shortest new contact is O–Sr at 2.52 Å and its highest filled level lies about 0.4 eV above the valence band); O1 from its first guess, 0.82 eV higher (its largest move is O's 1.62 Å, its shortest new contact is O–Sr at 2.53 Å and its highest filled level lies about 0.5 eV above the valence band).", "The crystal lies above a mixture that has elemental O, so O's chemical potential in it may be above the element's, which would raise the energy by as much.", "The remaining notes are on the crystal's structure and ground state.", "Another structure of this formula, one built by analogy with a form of SrUO₄, in space group Pbcm, lies 9 meV per atom below the crystal.", "Without a U, the gap in r²SCAN of a compound with moments on an open d shell can be several times too narrow."]}, "run_times": {"this_property": ["The learned potential PET-OMat, relaxations of a supercell with a vacancy (71 atoms, 2 defect positions): 1.9 min on 16 vCPUs (Intel Xeon).", "r²SCAN relaxation in a fixed cell, 6 runs (12 k-points, spin-polarised): from 2.3 min (72 atoms, 6 steps) to 7.6 min (71 atoms, 20 steps) on 16 vCPUs (AMD EPYC), summing to 23 min.", "r²SCAN single point, 6 runs (spin-polarised): from 25 s (12 atoms, 216 k-points) to 2.5 min (71 atoms, 36 k-points) on 16 vCPUs (AMD EPYC), summing to 8.0 min.", "r²SCAN single point (12 atoms, 72 k-points, spin-polarised): 34 s on 4 vCPUs (AMD EPYC).", "Together these used 8.9 vCPU-hours.", "Its runs, timed or not, include those on the perfect crystal, but not any shared ones behind its element's energy."]}}